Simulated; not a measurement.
{"formula": "MgV4O10", "space_group": "Amm2", "property": "relaxed structure and formation energy", "method": {"name": "r²SCAN+U (U = 1 eV on V)", "program": "dft", "known_error": "On oxides and halides with a U in our tests, it missed measured formation enthalpies by 0.03 eV per atom and volumes by 1% on average. Its competing phases and elements may have used any of our builds. Put on one zero, their energies agreed within 0.13 meV per atom in nine of ten, but about one magnetic run in fifty ended in another state."}, "notes": ["A learned potential took the relaxation's first steps, and DFT finished it. No distortion of lower symmetry was looked for, except any that an order of spins or orbitals brings, so the crystal may be unstable against one.", "The hull is built from a list of measured and predicted phases of these elements, in the same method. Most of those were relaxed by a learned potential and then loosely by DFT, which in a few left the potential's cell as it was.", "The energies of the metals with a U, and of O₂, F₂ and Cl₂, each have a shift that is fitted to measured formation enthalpies.", "A label such as V1 counts that element's sites, in the structure's order.", "The formation energy is relative to hcp Mg, V's fitted energy and O₂'s fitted energy.", "The relaxed crystal is itself among the listed phases, one from the Materials Project.", "Its gap is called direct or indirect in the zone of the magnetic cell, which is twice as large as the crystal's primitive cell and folds its bands.", "In our tests on six oxides and oxyhalides of Ti or V with one d electron, the gap in r²SCAN with a U was 0.1 to 0.7 eV too narrow in three, but about 0.8 too wide in the three whose measured gaps are only 0.1 to 0.2 eV.", "r²SCAN+U can choose the wrong magnetic order, or give one to a crystal that really has none.", "A U can give moments to a compound with one d electron that really has none, as it does the metal SrVO₃, and VO₂, whose ions really pair."], "caution": "Some of these results are doubtful; see the notes after them.", "values": {"formation_energy_eV_per_atom": -2.449, "energy_above_hull_meV_per_atom": 67, "band_gap_eV": 0.54, "gap_is_direct": true, "least_direct_gap_eV": 0.54, "density_g_per_cm3": 3.18, "volume_Å3_per_atom": 13.49, "magnetic_order": "antiferromagnetic", "kind_of_order_is_decided_in_this_method": true, "net_moment_μB_per_formula_unit": 0.0, "dimensions_of_bonding": 3, "is_polar": true, "nearest_neighbours_Å": {"V–O": 1.56, "Mg–O": 2.02}, "neighbours": {"Mg": "6 O (4 at 2.02 and 2 at 2.33 Å)", "V1": "5 O (1 at 1.63 and 4 at 1.93 to 1.97 Å) [VO₅ square pyramid]", "V2": "5 O (1 at 1.56 and 4 at 1.78 to 2.01 Å) [VO₅ square pyramid]", "O1": "2 V at 1.97 Å and 2 Mg at 2.02 Å", "O2": "2 V at 1.78 Å (137° apart)", "O3": "1 V at 1.63 Å and 1 Mg at 2.02 Å", "O4": "3 V (2 at 1.93 and 1 at 2.01 Å) and 1 Mg at 2.33 Å", "O5": "3 V (2 at 1.90 and 1 at 1.95 Å)", "O6": "1 V at 1.56 Å"}, "shortest_distances_of_other_pairs_Å": {"V–V": 3.03, "Mg–V": 3.14, "Mg–Mg": 3.6}, "lowest_mixture_of_other_formulas": [{"formula": "MgV2O6", "space_group": "C2/c", "share_of_atoms": 0.6, "formation_energy_eV_per_atom": -2.549, "structure_is_by_analogy": true}, {"formula": "VO2", "space_group": "P2_1/c", "share_of_atoms": 0.4, "formation_energy_eV_per_atom": -2.465, "structure_is_from": "our own calculations"}], "energy_above_that_mixture_meV_per_atom": 67}, "structure": {"cell": {"a": 11.167, "b": 3.605, "c": 10.057}, "sites": [["Mg", "2a", 0, 0, 0], ["V", "4c", 0.1509, 0, 0.3076], ["V", "4c", 0.3514, 0, 0.9044], ["O", "2a", 0, 0, 0.4083], ["O", "2b", 0.5, 0, 0.8393], ["O", "4c", 0.1218, 0, 0.1491], ["O", "4c", 0.1735, 0, 0.8719], ["O", "4c", 0.3201, 0, 0.3559], ["O", "4c", 0.3669, 0, 0.0589]], "relaxed_in": "r²SCAN+U (U = 1 eV on V)", "before_relaxation": {"source": "a calculated one from the Alexandria database", "space_group": "Amm2", "cell": {"a": 11.351, "b": 3.666, "c": 10.273}, "sites": [["Mg", "2a", 0, 0, 0], ["V", "4c", 0.1503, 0, 0.3062], ["V", "4c", 0.3509, 0, 0.901], ["O", "2a", 0, 0, 0.408], ["O", "2b", 0.5, 0, 0.8373], ["O", "4c", 0.1208, 0, 0.1472], ["O", "4c", 0.1734, 0, 0.8699], ["O", "4c", 0.3197, 0, 0.3532], ["O", "4c", 0.3667, 0, 0.0559]]}}, "notes_on_the_results": {"notes": ["Through its 6 O, Mg shares edges with 4 V, and corners with 2 Mg (Mg–O–Mg 126°) and 4 V. Through its 5 O, V1 shares edges with 2 Mg and 2 V, and corners with 1 Mg and 3 V (V–O–V 118 to 138°). Through its 5 O, V2 shares edges with 2 V, and corners with 1 Mg and 3 V (V–O–V 137 to 143°).", "Another structure of this formula, one from the Materials Project in space group P-1, lies 47 meV per atom below the crystal. That structure has a formation energy of −2.495 eV per atom and 12.1 Å³ per atom, and is listed with 15 atoms in its primitive cell. On its own mesh of k-points, that structure's gap is 1.1 eV in r²SCAN+U (a full calculation may find another magnetic order, and a gap that differs by about 1 eV).", "The MgV₂O₆ in the mixture lies 12 meV per atom below a measured form, which is in space group C2/m (COD 1522587).", "Occupations of the d shells' natural orbitals, out of 1 for each spin, with U = 1 eV on V: V1, majority 0.99, 0.35, 0.29 × 2, 0.25 and minority 0.30, 0.24 × 3, 0.09; V2, 0.40, 0.34, 0.33 × 2, 0.20 in both spins.", "The electrons with a U may settle in several states, and this is the lowest that a search found in this cell."]}, "run_times": {"relaxation_and_ground_state": ["The learned potential PET-OMat, first guess at the structure, which DFT may not use (15 atoms): 14 s on 4 vCPUs (AMD EPYC).", "r²SCAN+U single point, 8 runs: from 12 s (15 atoms, 80 k-points, light settings) to 28 s (30 atoms, 12 k-points, spin-polarised, light settings) on 4 vCPUs (AMD EPYC), summing to 2.9 min.", "r²SCAN+U single point, 12 runs (spin-polarised): from 13 s (30 atoms, 40 k-points, light settings) to 54 s (30 atoms, 96 k-points) on 16 vCPUs (AMD EPYC), summing to 4.3 min.", "r²SCAN+U search for the lowest filling of the orbitals, 2 runs (spin-polarised, light settings): 31 s (30 atoms, 8 k-points) and 40 s (15 atoms, 12 k-points) on 4 vCPUs (AMD EPYC).", "r²SCAN+U relaxation, 2 runs (spin-polarised): 28 s (15 atoms, 96 k-points, 6 steps) and 54 s (30 atoms, 48 k-points, 5 steps) on 16 vCPUs (AMD EPYC).", "r²SCAN+U single point with band energies, 2 runs (30 atoms, 96 k-points, spin-polarised): 54 s (bands at 20 k-points) and 2.3 min (bands at 124 k-points) on 16 vCPUs (AMD EPYC).", "Together these used 2.7 vCPU-hours."]}}